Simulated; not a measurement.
{"formula": "ZnTe", "space_group": "F-43m", "property": "Seebeck coefficient against doping and temperature", "of": {"carriers": "holes"}, "method": {"name": "Boltzmann equation at a constant relaxation time, on HSE06's bands with spin–orbit coupling, as our own script fitted them to its levels and r²SCAN's", "program": "The DFT code and BoltzTraP2 26.3.1"}, "notes": ["BoltzTraP2 interpolated the bands from 111 k-points that symmetry leaves distinct, and misses further points near the edges by about 1 meV.", "Each mass is that of one parabolic band with as many holes and the same conductivity or Seebeck coefficient.", "While one sign of carrier conducts, the coefficient depends on how the relaxation time changes with energy, and not on its length. The second set of values has scattering in proportion to the density of states, which in doped crystals missed measurements by more, nearly always falling short, and sometimes had the wrong sign.", "The highest power factor is sought among the dopings of 10¹⁷ to 10²¹ per cm³ that give the coefficient the carriers' own sign, and leave the Fermi level within 0.5 eV of the gap.", "Doping only moves the Fermi level in the static crystal's bands, which is crude at 10²¹ per cm³. Phonon drag and polarons are left out, and whether the crystal can be so doped or so heated isn't calculated.", "The remaining notes are on the crystal's structure and ground state.", "The gap in r²SCAN+rVV10 is typically 20 to 30% too narrow, by our tests.", "With spin–orbit coupling a gap in r²SCAN+rVV10 is usually too narrow, so it needn't be nearer the real one than the gap without."], "caution": "Some of these results are doubtful; see the notes after them.", "values": {"net_doping_per_cm3": [1e+18, 1e+19, 1e+20, 1e+21], "seebeck_coefficient_microvolt_per_K": {"300 K": [450, 257, 96, 28], "600 K": [545, 348, 167, 56], "900 K": [604, 406, 218, 83]}, "seebeck_coefficient_with_scattering_by_density_of_states_microvolt_per_K": {"300 K": [396, 207, 61, 10], "600 K": [488, 292, 116, 21], "900 K": [542, 345, 159, 34]}, "conductivity_over_relaxation_time_1e18_per_ohm_m_s": {"300 K": [0.062, 0.61, 5.8, 46], "600 K": [0.058, 0.58, 5.6, 45], "900 K": [0.055, 0.54, 5.3, 44]}, "fermi_level_below_the_valence_band_top_eV": {"300 K": [-0.07, -0.01, 0.1, 0.41], "600 K": [-0.2, -0.07, 0.08, 0.4], "900 K": [-0.35, -0.17, 0.04, 0.39]}, "conductivity_mass_in_electron_masses": {"300 K": [0.46, 0.46, 0.49, 0.62], "600 K": [0.49, 0.49, 0.51, 0.62], "900 K": [0.52, 0.52, 0.53, 0.64]}, "seebeck_mass_in_electron_masses": {"300 K": [0.71, 0.72, 0.74, 0.93], "600 K": [0.74, 0.75, 0.77, 0.94], "900 K": [0.78, 0.79, 0.8, 0.96]}, "highest_power_factor_over_relaxation_time_1e10_W_per_m_K2_s": {"300 K": 5.6, "600 K": 16, "900 K": 31}, "doping_at_that_power_factor_per_cm3": {"300 K": 6e+19, "600 K": 2e+20, "900 K": 5e+20}, "seebeck_coefficient_at_that_power_factor_microvolt_per_K": {"300 K": 130, "600 K": 127, "900 K": 115}, "gap_of_these_bands_eV": 2.02}, "structure": {"cell": {"a": 6.082}, "sites": [["Zn", "4a", 0, 0, 0], ["Te", "4c", 0.25, 0.25, 0.25]], "relaxed_in": "r²SCAN+rVV10", "starting_structure": "a calculated one from the Materials Project"}, "ground_state": {"method": "r²SCAN+rVV10", "program": "dft", "energy_above_hull_meV_per_atom": 0, "magnetic_order": "none"}, "notes_on_the_results": {"notes": ["The bands are r²SCAN's, corrected by a fit to HSE06's own levels at 58 k-points. Near the edges the fit misses a point that is left out of it by about 1 meV, on average.", "The bands have a gap of 2.02 eV, against a gap of 1.60 eV in r²SCAN with spin–orbit coupling.", "Within 0.3 eV of their top, the valence bands have maxima at Γ (one valley, shared by 2 bands).", "The remaining notes are on the crystal's structure and ground state.", "The crystal's relaxation began in space group P3_1 with 6 atoms in the primitive cell, and ended within 0.03 Å of the higher symmetry of space group F-43m."], "on_the_method": {"known_error": "In our only tests with gaps over 1 eV in r²SCAN, on three oxides and TiCoSb, whose gaps reach 2.2 eV, it fell short of all 14 measured coefficients, typically by a third."}}, "run_times": {"this_property": ["r²SCAN single point, 2 runs (2 atoms): 4 s (6×6×6 k-mesh) and 6 s (9×9×9 k-mesh) on 4 vCPUs.", "r²SCAN single point with band energies, 2 runs (2 atoms, 6×6×6 k-mesh): 6 s (bands at 9 k-points) and 7 s (bands at 45 k-points) on 4 vCPUs (AMD EPYC).", "r²SCAN+SOC single point with band energies, 6 runs (2 atoms, 6×6×6 k-mesh): from 6 s (bands at 5 k-points) to 14 s (bands at 67 k-points) on 4 vCPUs, summing to 55 s.", "Gaussian-process model of a hybrid's correction to the bands, 3 runs: 1 to 2 s each on 4 vCPUs (AMD EPYC), summing to 4 s.", "HSE06+SOC single point with band energies, 2 runs (2 atoms, 5×5×5 k-mesh, light settings): 25 s (bands at 20 k-points) and 28 s (bands at 28 k-points) on 16 vCPUs (AMD EPYC).", "BoltzTraP2, band interpolation and Boltzmann transport (2 atoms, 10 bands, 111 irreducible k-points): 15 s on 4 vCPUs (AMD EPYC).", "BoltzTraP2, band interpolation and search for valleys (2 atoms, 10 bands, 111 irreducible k-points): 14 s on 4 vCPUs (AMD EPYC).", "Together these used 22 vCPU-minutes."]}}